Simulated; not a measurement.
{"formula": "SrPtCl6", "space_group": "R-3m", "property": "phonon spectrum", "method": {"name": "harmonic phonons by finite displacements in r²SCAN+rVV10", "program": "Our DFT code for the forces and phonopy 4.13 for the interpolation, with our own scripts for the force constants and sums", "known_error": "In our tests of r²SCAN, 11 of 136 crystals with a measured structure had an imaginary mode, and in 7 crystals whose lowest mode was at 20i to 73i cm⁻¹, VASP's lay within 9 cm⁻¹ of it."}, "notes": ["The force constants are from frozen waves at 6 distinct wavevectors, on a superlattice that is at least 15 Å across.", "The LO–TO splitting is from Born charges and ε∞ found by perturbation theory in our DFT code with r²SCAN.", "The zone's boundary is listed only where a wave doubles the cell.", "The dispersion's lines are in the reciprocal axes of the conventional cell, and run from Γ up to the wave that doubles the primitive cell. A point with * is interpolated, which is least sure for the lowest branches, and can make a real mode imaginary. At ζ = 0 the longitudinal modes have their shift for that direction.", "A negative frequency is an imaginary one.", "Wavevectors q are in the reciprocal axes of the conventional cell. After ≡ comes the shortest equivalent one.", "The values leave out spin–orbit coupling.", "The remaining notes are on the crystal's structure and ground state.", "In our tests on compounds of Rh, Ir, Pd, Pt or Au with oxygen or a halogen, the gap in r²SCAN+rVV10 was typically 30 to 50% narrower than HSE06's, which may itself be too wide."], "caution": "Some of these results are doubtful; see the notes after them.", "values": {"has_imaginary_modes": true, "most_imaginary_frequency_cm-1": -58, "most_imaginary_at": "Γ", "highest_frequency_cm-1": 366, "optical_frequencies_at_gamma_cm-1": [-58, 24, 24, 89, 89, 113, 142, 161, 161, 166, 166, 176, 176, 190, 209, 318, 318, 318, 341, 341, 365], "frequencies_at_zone_boundary_cm-1": {"q = (0, 0, 3/2) ≡ (0, 1, 1/2)": [-28, -28, 51, 51, 57, 62, 99, 99, 108, 112, 157, 157, 163, 163, 177, 177, 192, 219, 316, 316, 321, 341, 341, 364], "q = (1/2, 0, 1/2)": [-24, -11, 12, 38, 43, 92, 97, 98, 112, 121, 156, 163, 164, 166, 179, 188, 193, 215, 317, 318, 327, 355, 360, 365], "q = (0, 1/2, 1) ≡ (1/2, 1/2, 0)": [5, 33, 36, 50, 63, 76, 77, 94, 113, 121, 151, 154, 165, 168, 179, 190, 192, 212, 317, 317, 329, 355, 360, 364]}, "dispersion_cm-1": {"(ζ, 0, 0)": {"ζ = 0": [-58, 0, 0, 0, 24, 67, 89, 89, 113, 142, 161, 161, 166, 166, 176, 177, 189, 209, 318, 318, 340, 341, 341, 365], "ζ = 3/8*": [-37, -12, 25, 34, 37, 67, 86, 91, 116, 130, 157, 160, 167, 168, 177, 180, 191, 211, 315, 316, 334, 345, 352, 366], "ζ = 3/4*": [-18, 26, 48, 54, 56, 73, 82, 93, 114, 122, 154, 155, 162, 165, 182, 186, 192, 213, 315, 316, 335, 353, 361, 363], "ζ = 9/8*": [-13, 16, 54, 57, 63, 70, 86, 92, 111, 123, 155, 155, 162, 163, 184, 187, 191, 213, 315, 316, 336, 356, 361, 363], "ζ = 3/2": [5, 33, 36, 50, 63, 76, 77, 94, 113, 121, 151, 154, 165, 168, 179, 190, 192, 212, 317, 317, 329, 355, 360, 364]}, "(ζ, ζ, 0)": {"ζ = 0": [-58, 0, 0, 0, 24, 67, 89, 89, 113, 142, 161, 161, 166, 166, 176, 177, 189, 209, 318, 318, 340, 341, 341, 365], "ζ = 1/6*": [-46, -11, 22, 24, 33, 67, 87, 90, 115, 134, 157, 162, 166, 168, 176, 179, 191, 210, 314, 318, 334, 346, 348, 366], "ζ = 1/4*": [-29, -8, 29, 30, 44, 67, 85, 92, 117, 127, 154, 163, 163, 169, 177, 182, 192, 211, 314, 318, 331, 348, 353, 366], "ζ = 1/3*": [-16, 30, 33, 34, 53, 71, 82, 93, 119, 120, 152, 160, 164, 168, 178, 185, 192, 212, 314, 318, 329, 351, 357, 366], "ζ = 1/2": [5, 33, 36, 50, 63, 76, 77, 94, 113, 121, 151, 154, 165, 168, 179, 190, 192, 212, 317, 317, 329, 355, 360, 364]}, "(0, 0, ζ)": {"ζ = 0": [-58, 0, 0, 0, 24, 24, 89, 89, 142, 143, 161, 161, 166, 166, 176, 176, 189, 211, 318, 318, 338, 341, 341, 365], "ζ = 3/8*": [-46, -12, -12, 38, 38, 70, 97, 97, 124, 135, 158, 158, 167, 167, 181, 181, 193, 213, 316, 316, 338, 352, 352, 366], "ζ = 3/4": [18, 18, 34, 56, 56, 81, 94, 94, 119, 121, 158, 158, 161, 161, 187, 187, 191, 212, 318, 318, 342, 362, 362, 363], "ζ = 9/8*": [-23, -23, 58, 59, 68, 68, 91, 91, 110, 117, 155, 155, 162, 162, 183, 183, 191, 215, 315, 315, 331, 353, 353, 364], "ζ = 3/2": [-28, -28, 51, 51, 57, 62, 99, 99, 108, 112, 157, 157, 163, 163, 177, 177, 192, 219, 316, 316, 321, 341, 341, 364]}}, "density_of_states": {"bin_width_cm-1": 20, "percent_of_modes": [3, 5, 7, 4, 9, 5, 3, 7, 13, 9, 4, 0, 0, 0, 0, 8, 4, 7, 6], "percent_imaginary": 5.8}, "mean_frequency_cm-1": null, "zero_point_energy_meV_per_atom": null, "vibrational_entropy_J_per_K_mol_atoms": null, "isochoric_heat_capacity_J_per_K_mol_atoms": null}, "structure": {"cell": {"a": 9.554, "c": 7.639}, "sites": [["Sr", "3a", 0, 0, 0], ["Pt", "3b", 0, 0, 0.5], ["Cl", "18h", 0.1125, 0.8875, 0.6815]], "relaxed_in": "r²SCAN+rVV10", "starting_structure": "a calculated one, made by putting other elements into a structure from the Materials Project or the Crystallography Open Database and relaxing it with the learned potential PET-OMat"}, "ground_state": {"method": "r²SCAN+rVV10", "program": "our DFT code", "energy_above_hull_meV_per_atom": 68, "magnetic_order": "none"}, "notes_on_the_results": {"notes": ["There are imaginary modes at 4 of the 6 wavevectors that were calculated. The lowest calculated mode is 58i cm⁻¹ at Γ. It has 100% of its kinetic energy on Cl, and moves the atoms mostly perpendicular to c. Cl moves furthest. So the crystal would distort at 0 K, unless zero-point motion prevents it. Heat can make such a structure stable, which harmonic phonons can't show.", "The optical frequencies at Γ are without the shift of the longitudinal modes, which takes none above the highest.", "The sums over the modes don't count as values, since they need every mode to be real. With every imaginary mode, which is 5.8% of all, taken as a real one of the same size, the sums over the zone give a mean frequency of 171 cm⁻¹, a zero-point energy of 31.8 meV per atom, and at 298 K an entropy of 38.8 and a heat capacity of 23.1 J/(K·mol of atoms). The lowest gap in the spectrum runs from 100 to 108 cm⁻¹.", "The remaining notes are on the crystal's structure and ground state.", "The crystal's relaxation moved far from the starting structure.", "The crystal lies 68 meV per atom above another structure of this formula, one from Alexandria in space group C2/c."]}, "run_times": {"this_property": ["Our DFT code, r²SCAN+rVV10 single point, 9 runs (8 atoms, 128 k-points): 12 to 29 s each on 4 vCPUs (Intel Xeon), summing to 4.0 min.", "Our DFT code, r²SCAN+rVV10 single point, 30 runs: from 7 s (16 atoms, 64 k-points) to 45 s (32 atoms, 32 k-points) on 16 vCPUs, summing to 11 min.", "Our DFT code, r²SCAN DFPT permittivity and Born charges with their ground state (8 atoms, 100 k-points, 350-point k-mesh for the density and further k-points of its own for the field's response): 35 s on 16 vCPUs (Intel Xeon).", "phonopy, phonon spectrum and thermal properties from given force constants (8 atoms): 3 s on 4 vCPUs (Intel Xeon).", "phonopy, phonon density of states from given force constants (8 atoms): 2 s on 4 vCPUs (Intel Xeon).", "phonopy, phonon dispersion from given force constants (8 atoms): 2 s on 4 vCPUs (Intel Xeon).", "Together these used 3.4 vCPU-hours."]}}